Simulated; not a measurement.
{"formula": "YIr3Ga2", "space_group": "P6/mmm", "property": "phonon-limited electrical resistivity", "method": {"name": "An attempt at harmonic phonons and their coupling to the electrons by linear response in PBEsol, with spin–orbit coupling", "program": "dft", "known_error": "In our tests on 16 heavy metals it gave 0.6 to 1.3 times the measured resistivities, and typically 0.85 times."}, "notes": ["The second relaxation has no spin–orbit coupling.", "It's in PBEsol since we don't run r²SCAN's linear response with spin–orbit coupling."], "values": {"resistivity_300K_microohm_cm": null}, "structure": {"cell": {"a": 5.535, "c": 3.852}, "sites": [["Y", "1a", 0, 0, 0], ["Ir", "3g", 0.5, 0, 0.5], ["Ga", "2c", "1/3", "2/3", 0]], "relaxed_in": "r²SCAN", "starting_structure": "a calculated one from the Alexandria database"}, "ground_state": {"method": "r²SCAN", "program": "dft", "energy_above_hull_meV_per_atom": 17, "magnetic_order": "none"}, "notes_on_the_results": {"notes": ["No value is given. In PBEsol it has an imaginary harmonic phonon, of 4.1i meV at Γ. The crystal may distort, or be held by its atoms' own motion, or the functional may be wrong. A mode this small can also come from too few k-points. In that phonon, Y has 92% of the atoms' mean square displacement. That displacement is 100% along c. Of the mean square motion between Y and its nearest neighbours (Ir and Ga), 22% is along the bonds and the rest across them. For the linear response, the crystal was first relaxed again in PBEsol, where its volume is 1.3% smaller."]}, "run_times": {"this_property": ["PBEsol single point, 2 runs (6 atoms): 3 s (96 k-points) and 8 s (1,053 k-points) on 4 vCPUs (Intel Xeon).", "PBEsol relaxation, 2 runs (6 atoms): 9 s (490 k-points, 5 steps) and 17 s (1,053 k-points, 4 steps) on 4 vCPUs (Intel Xeon).", "PBEsol+SOC DFPT electron–phonon coupling with its ground state, Boltzmann resistivity and Eliashberg equations, stopped early after an imaginary phonon (6 atoms, 9×9×9 k-mesh, 3×3×3 q-mesh): 6.1 min on 60 vCPUs (Intel Xeon).", "Together these used 6.2 vCPU-hours."]}}